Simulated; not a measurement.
{"formula": "MgCr3(SO4)3(SeO4)3", "space_group": "P1", "property": "effective masses", "method": {"name": "r²SCAN+U without spin–orbit coupling or phonons, as the bare bands' conductivity masses, averaged over each edge's carriers at 300 K", "program": "The DFT code and BoltzTraP2 26.3.1"}, "notes": ["A carrier's mass is the harmonic mean over directions.", "The distance to the next band is the least at one k-point, among the states within 0.1 eV of the edge.", "A density-of-states mass is that of one band with both spins which would hold as many carriers.", "The moments are held in their order, which a real crystal may have lost at 300 K. Another order, even of nearly the same energy, can halve or double a heavy mass.", "These masses can depend strongly on the U, and with the same U two codes differed by a quarter in one of our tests. Real carriers in such a crystal may hop as small polarons, which are left out.", "Coordinates of k are in the reciprocal axes of the conventional cell.", "The remaining notes are on the crystal's structure and ground state.", "In our tests on oxides, the gap in r²SCAN with a U missed measured ones by 0.5 eV on average, and was about as often too wide as too narrow.", "r²SCAN+U can choose the wrong magnetic order, or give one to a crystal that really has none."], "caution": "Some of these results are doubtful; see the notes after them.", "structure": {"cell": {"a": 8.305, "b": 8.326, "c": 8.826, "alpha": 90.43, "beta": 117.39, "gamma": 119.89}, "sites": [["Mg", "1a", -0.0032, 0.0017, 0.002], ["Cr", "1a", 0.5822, 0.7794, 0.3637], ["Cr", "1a", 0.5949, 0.2803, 0.8879], ["Cr", "1a", 0.9932, 0.481, 0.5064], ["Se", "1a", 0.0792, 0.6675, 0.1873], ["Se", "1a", 0.0795, 0.8808, 0.692], ["Se", "1a", 0.4979, 0.5927, 0.6883], ["S", "1a", 0.5172, 0.3979, 0.186], ["S", "1a", 0.7745, 0.095, 0.182], ["S", "1a", 0.7845, 0.1688, 0.6871], ["O", "1a", 0.0099, 0.8427, 0.8381], ["O", "1a", 0.1241, 0.6341, 0.3821], ["O", "1a", 0.1581, 0.7385, 0.6772], ["O", "1a", 0.2493, 0.4699, 0.6538], ["O", "1a", 0.2811, 0.1117, 0.7463], ["O", "1a", 0.3099, 0.7593, 0.1955], ["O", "1a", 0.3361, 0.1996, 0.1379], ["O", "1a", 0.4552, 0.5348, 0.1904], ["O", "1a", 0.4852, 0.604, 0.4971], ["O", "1a", 0.5824, 0.4245, 0.0496], ["O", "1a", 0.5934, 0.4534, 0.7478], ["O", "1a", 0.5995, 0.1081, 0.0321], ["O", "1a", 0.6227, 0.1424, 0.7352], ["O", "1a", 0.6523, 0.8011, 0.8392], ["O", "1a", 0.6543, 0.009, 0.5208], ["O", "1a", 0.6629, 0.8973, 0.1939], ["O", "1a", 0.7126, 0.456, 0.3622], ["O", "1a", 0.8849, 0.8485, 0.4939], ["O", "1a", 0.8741, 0.3585, 0.6537], ["O", "1a", 0.865, 0.2321, 0.3497], ["O", "1a", 0.9085, 0.4498, 0.0314], ["O", "1a", 0.9451, 0.1353, 0.15], ["O", "1a", 0.9604, 0.1639, 0.8312], ["O", "1a", 0.9984, 0.8114, 0.1497]], "relaxed_in": "r²SCAN+U (U = 1 eV on Cr)", "starting_structure": "a calculated one from the Materials Project"}, "values": {"electron_mass_mₑ": 15, "electron_masses_by_direction_mₑ": {"at 16° from c": 8.6, "at 16° from a": 21, "at 10° from the normal to the ac plane": 25}, "electron_density_of_states_mass_mₑ": 4.1, "effective_density_of_conduction_states_at_300_K_per_cm3": 2.1e+20, "conduction_bottom_at": "Γ", "distance_to_the_next_conduction_band_of_its_spin_eV": 2.37, "distance_to_the_conduction_bottom_of_the_other_spin_eV": 2.45, "hole_mass_mₑ": 20, "hole_masses_by_direction_mₑ": {"at 17° from the normal to the bc plane": 15, "at 5° from b": 21, "at 16° from the normal to the ab plane": 30}, "hole_density_of_states_mass_mₑ": 10, "effective_density_of_valence_states_at_300_K_per_cm3": 8.4e+20, "valence_top_at": "near k = (0.35, 0.25, −0.41)", "distance_to_the_next_valence_band_of_its_spin_eV": 0.01, "distance_to_the_valence_top_of_the_other_spin_eV": 0.62}, "ground_state": {"method": "r²SCAN+U", "program": "dft", "energy_above_hull_meV_per_atom": 10, "magnetic_order": "ferromagnetic"}, "notes_on_the_results": {"notes": ["The gap of these bands, 0.20 eV, is well under HSE06's, 1.46, but HSE06 can overstate the gaps of such compounds, so either may be the nearer.", "The real crystal may be a metal, without these band edges."], "on_the_method": {"known_error": "We have no test on magnets or on bands as narrow as its electrons' and holes', whose masses depend strongly on the functional and the U, and whose real carriers often hop as small polarons."}}, "run_times": {"this_property": ["r²SCAN+U single point with band energies, 5 runs (34 atoms, 144 k-points, spin-polarised): from 1.9 min (bands at 1 k-point) to 7.2 min (bands at 320 k-points) on 16 vCPUs (AMD EPYC), summing to 23 min.", "BoltzTraP2, band interpolation and Boltzmann transport (34 atoms, 7 bands, 303 irreducible k-points): 5 s on 4 vCPUs (AMD EPYC).", "Together these used 6.2 vCPU-hours."]}}